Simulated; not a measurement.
{"formula": "CuSbSe3", "space_group": "Cmc2_1", "property": "plasma frequency and Fermi velocity", "method": {"name": "r²SCAN+rVV10", "program": "The DFT code and BoltzTraP2 26.3.1", "known_error": "In our tests on 28 metals, its plasma frequencies missed the measured ones by 13% in the median and were mostly too high, most of all in the magnets Fe and FeSn, at 1.7 and 2.6 times the measured."}, "notes": ["BoltzTraP2 interpolated the bands from 429 irreducible k-points. The sums over the Fermi surface are at 300 K, without spin–orbit coupling. The plasma frequency is Drude's, unscreened. All electrons are taken to have one mean free path λ, which isn't calculated. Correlations that make electrons heavier are left out."], "values": {"plasma_frequency_eV": 2.32, "rms_fermi_velocity_1e5_m_per_s": 2.62, "resistivity_times_mean_free_path_1e-16_ohm_m2": 26.2, "lowest_plasma_frequency_eV": 1.53, "highest_plasma_frequency_eV": 2.7, "resistivity_times_mean_free_path_along_best_axis_1e-16_ohm_m2": 20.4, "resistivity_times_mean_free_path_along_worst_axis_1e-16_ohm_m2": 54.7}, "structure": {"cell": {"a": 3.944, "b": 19.008, "c": 6.406}, "sites": [["Cu", "4a", 0, 0.1211, 0], ["Sb", "4a", 0, 0.3461, 0.0398], ["Se", "4a", 0, 0.0818, 0.3448], ["Se", "4a", 0, 0.2237, 0.7892], ["Se", "4a", 0, 0.4332, 0.3574]], "relaxed_in": "r²SCAN+rVV10", "starting_structure": "a calculated one from the Alexandria database"}, "ground_state": {"method": "r²SCAN+rVV10", "program": "dft", "energy_above_hull_meV_per_atom": 107, "magnetic_order": "none"}, "notes_on_the_results": {"notes": ["The plasma frequency is 2.70 eV along b, 2.54 along a and 1.53 along c, with a root mean square of 2.32. On their own k-mesh, these sums have 0.72 states per eV and atom at the Fermi level.", "The resistivity times λ is 20.4 × 10⁻¹⁶ Ω m² along b, 21.3 along a and 54.7 along c, with a harmonic mean of 26.2."]}, "run_times": {"this_property": ["r²SCAN+rVV10 single point with band energies, 5 runs (10 atoms, 240 k-points): from 16 s (bands at 71 k-points) to 46 s (bands at 320 k-points) on 16 vCPUs (AMD EPYC), summing to 2.6 min.", "BoltzTraP2, band interpolation and Boltzmann transport, 3 runs (10 atoms, 6 bands): from 2 s (170 irreducible k-points) to 4 s (429 irreducible k-points) on 4 vCPUs (AMD EPYC), summing to 9 s.", "Together these used 42 vCPU-minutes."]}}